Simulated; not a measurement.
{"formula": "Hf2Ti3TaN6", "space_group": "C2/m", "property": "plasma frequency and Fermi velocity", "method": {"name": "r²SCAN", "program": "The DFT code and BoltzTraP2 26.3.1", "known_error": "In our tests on 28 metals, its plasma frequencies missed the measured ones by 13% in the median and were mostly too high, most of all in the magnets Fe and FeSn, at 1.7 and 2.6 times the measured."}, "notes": ["BoltzTraP2 interpolated the bands from 4069 irreducible k-points. The sums over the Fermi surface are at 300 K, without spin–orbit coupling. The plasma frequency is Drude's, unscreened. All electrons are taken to have one mean free path λ, which isn't calculated. Correlations that make electrons heavier are left out."], "structure": {"cell": {"a": 5.361, "b": 9.292, "c": 5.327, "beta": 109.51}, "sites": [["Hf", "4g", 0, 0.1659, 0], ["Ti", "2c", 0, 0, 0.5], ["Ti", "4h", 0, 0.3376, 0.5], ["Ta", "2b", 0, 0.5, 0], ["N", "4i", 0.2537, 0, 0.2597], ["N", "8j", 0.2485, 0.1666, 0.7419]], "relaxed_in": "r²SCAN", "starting_structure": "a calculated one from the Alexandria database"}, "values": {"plasma_frequency_eV": 6.87, "rms_fermi_velocity_1e5_m_per_s": 6.71, "resistivity_times_mean_free_path_1e-16_ohm_m2": 7.37, "lowest_plasma_frequency_eV": 6.47, "highest_plasma_frequency_eV": 7.28, "resistivity_times_mean_free_path_along_best_axis_1e-16_ohm_m2": 6.79, "resistivity_times_mean_free_path_along_worst_axis_1e-16_ohm_m2": 8.09}, "ground_state": {"method": "r²SCAN", "program": "dft", "energy_above_hull_meV_per_atom": 80, "magnetic_order": "none"}, "notes_on_the_results": {"notes": ["The plasma frequency is 7.28 eV at 13° from c, 6.84 at 13° from the normal to the bc plane and 6.47 along b, with a root mean square of 6.87. On their own k-mesh, these sums have 0.42 states per eV and atom at the Fermi level.", "The resistivity times λ is 6.79 × 10⁻¹⁶ Ω m² at 15° from c, 7.35 at 15° from the normal to the bc plane and 8.09 along b, with a harmonic mean of 7.37."]}, "run_times": {"this_property": ["r²SCAN single point with band energies, 9 runs (12 atoms, 360 k-points): from 13 s (bands at 165 k-points) to 58 s (bands at 1,356 k-points) on 16 vCPUs, summing to 4.1 min.", "BoltzTraP2, band interpolation and Boltzmann transport, 3 runs (12 atoms, 7 bands): from 11 s (165 irreducible k-points) to 18 s (1,241 irreducible k-points) on 4 vCPUs (AMD EPYC), summing to 43 s.", "BoltzTraP2, band interpolation and Boltzmann transport (12 atoms, 7 bands, 4,069 irreducible k-points): 51 s on 32 vCPUs (AMD EPYC).", "Together these used 95 vCPU-minutes."]}}